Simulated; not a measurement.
{"fragment": "CHCC", "formula": "C3H", "face": "RuAl(110)", "about": "Part of a network of reactions for the thermal atomic layer deposition of RuAl on itself. The slab was cut from the crystal at rev-vdW-DF2's lattice (a = 2.993 Å), and is 6.3 Å thick, with its lowest 50% of atoms held and Al and Ru outermost. In rev-vdW-DF2 its surface energy is 42% above that of the lowest face that was tried, (100), at chemical potentials midway between those of the film's equilibria with its two neighbouring solids. In rev-vdW-DF2's tests of this slab with Cl, CO and an adatom, a finer k-mesh than the energies' moved an energy of adsorption by up to 0.007 eV (0.4%), a wider cell (where the site was the same) by 0.01 eV (0.6%), and more held layers by 0.05 eV (2.7%), where the percentages are of those energies' mean size. The clean slab has no moment in rev-vdW-DF2, but r²SCAN+rVV10 has a magnetic state that is 1 meV an atom lower, which isn't used.", "method": "Plane-wave PAW DFT. rev-vdW-DF2 made the structures and vibrations, from starts that learned potentials proposed, and r²SCAN+rVV10, optB88-vdW and RPBE are single points on those structures. optB88-vdW is close kin to rev-vdW-DF2, so their agreement shows little, and RPBE has no dispersion, so it binds large fragments too weakly. A star marks what is adsorbed. Each fragment is alone in its cell on a clean face, where a film that grows is crowded and rough. Energies are electronic, with no zero-point energy unless they say so. The slab is Al32Ru32, with its lowest 32 atoms held, in a cell of 1.01 nm² by 22.5 Å, with a dipole correction. Its k-mesh is 2×2 shifted for structures and 3×3 for energies, which are extrapolated from a Gaussian smearing of 0.2 eV. Each energy had a search for lower electronic states. rev-vdW-DF2's also tested for a magnet, and the other methods have spin only where it found one. Free molecules and solids were relaxed in rev-vdW-DF2 too, in cells and meshes of their own, and each method has one cutoff for them and the slab. Atoms count as bonded within 1.22 times the sum of their covalent radii plus 0.1 Å, and hollows of different stacking aren't told apart. Wavenumbers are with the slab held still, so by the reduced mass the stretch of a bond to one of its atoms is too low, by up to about half where that atom is much the lighter.", "search": "The learned potential PET-MAD relaxed 112 starts, which were made by docking it at random sites. It then tried 64 changes to the lowest. Another learned potential relaxed 144 more starts. DFT relaxed 3 of the proposed structures.", "known_errors": ["Against 9 binding energies of H, O and small molecules on Ru, Rh and Ir, derived from measurements, the mean absolute error was 0.33 eV (29% of the mean size) in rev-vdW-DF2, 0.49 (43%) in r²SCAN+rVV10, 0.33 (29%) in optB88-vdW and 0.29 (25%) in RPBE. In rev-vdW-DF2, all of them were too strong. RPBE's error is mostly that of NH₃ and two alkanes, which it binds too weakly or not at all. In rev-vdW-DF2, 7 differences between them of over 0.2 eV (0.61 on average) were 25% off, and 100% had the right sign. So rev-vdW-DF2 missed our pass mark (0.2 eV and 25%, with differences under 50% off and 85% right in sign). Trends between faces are barely tested. No measured case had a halogen, a precursor or a large ligand, or was on Mo or a compound.", "A random 75 early fragments were searched again, about three times as hard and from another seed. In rev-vdW-DF2 that found a state over 0.1 eV lower (3% of a mean formation energy) in 6 of them, by at most 0.8 eV. The larger ones among them had had about 50 to 65 starts on PET-MAD, where later ones have 112."], "formation_energy_eV": {"reaction": "3 CH4(g) → CHCC* + 5.5 H2(g)", "rev-vdW-DF2": 3.95, "r²SCAN+rVV10": 4.23, "optB88-vdW": 4.03, "RPBE": 4.9, "range": "0.95 eV, 22% of their mean size (0.28 eV without RPBE)", "signs": "agree"}, "in_rev-vdW-DF2": {"bonded": "C to 2 Al and 1 Ru; C to 1 Al and 1 Ru; C to 2 Ru", "bonds_to_the_slab_Å": {"C1–Ru(s)": [1.95], "C1–Al(s)": [2.1, 2.31], "C2–Ru(s)": [2.18], "C2–Al(s)": [2.2], "C3–Ru(s)": [2.1, 2.13]}, "own_bonds_Å": {"C1–C2": 1.32, "C2–C3": 1.41, "C3–H4": 1.1}, "bader_charge_e": -1.37, "bader_charges_e": {"C1": -0.67, "C2": -0.51, "C3": -0.27, "H4": 0.08}, "work_function_eV": {"clean": 4.91, "with_it": 4.87}, "d_band_centre_of_the_bonded_atoms_when_clean_eV": -0.83, "largest_move_of_a_slab_atom_Å": 0.26, "wavenumbers_cm-1": "214 287 310 351 454 468 493 689 986 1025 1588 2989", "poses_and_their_eV_above_it_on_the_structures_mesh": [["C to 2 Al and 1 Ru; C to 1 Al and 1 Ru; C to 2 Ru", 0.0], ["C to 1 Al and 2 Ru; C to 1 Al and 1 Ru; C to 2 Al and 1 Ru", 0.24], ["C to 1 Al and 2 Ru (×2); C to 1 Al", 0.46]], "structure_Å": "C1 0.00 0.00 1.32; C2 -1.24 0.37 1.60; C3 -2.64 0.34 1.60; H4 -3.22 0.58 2.50; Al(s) 0.60 1.80 -0.02; Al(s) -1.17 -0.93 -0.16; Ru(s) 1.40 -0.66 0.12; Ru(s) -2.04 1.71 0.09; Ru(s) -3.71 -0.71 0.13"}, "run_times": ["a search for a fragment's poses with the learned potential PET-MAD (68 atoms): 273 s on 16 vCPUs (AMD EPYC).", "relaxations with a learned potential, and not DFT (68 atoms): 8 s on one shared H100.", "rev-vdW-DF2 relaxation of a slab, 4 runs (64 to 68 atoms): 22 to 171 s each on 16 vCPUs (AMD EPYC, Intel Xeon).", "rev-vdW-DF2 single point on a slab, with a search for lower electronic states, 3 runs (64 to 68 atoms): 40 to 576 s each on 16 vCPUs (Intel Xeon).", "r²SCAN+rVV10 single point on a slab, with a search for lower electronic states, 2 runs (64 to 68 atoms): 60 to 308 s each on 16 vCPUs (AMD EPYC, Intel Xeon).", "optB88-vdW single point on a slab, with a search for lower electronic states, 2 runs (64 to 68 atoms): 51 to 61 s each on 16 vCPUs (AMD EPYC, Intel Xeon).", "RPBE single point on a slab, with a search for lower electronic states, 2 runs (64 to 68 atoms): 22 to 40 s each on 16 vCPUs (Intel Xeon).", "rev-vdW-DF2 force constants of an adsorbate by finite differences in the DFT code (68 atoms): 491 s on 16 vCPUs (Intel Xeon)."]}